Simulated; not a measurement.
{"formula": "Sr2Pt6GeP", "space_group": "Pmmn", "property": "electric field gradients and quadrupole couplings", "method": {"name": "r²SCAN", "program": "dft", "known_error": "In our tests on 74 crystals, 83 quadrupole couplings of various elements lay typically 10% from the measured ones, and within 25% four times in five, though small ones can be far off."}, "notes": ["The gradients are for atoms at rest. Vzz is the tensor's principal value of largest size. A coupling is the size of eQVzz/h, for the isotope's tabulated quadrupole moment Q (Stone, IAEA, INDC(NDS)-0833, 2021). A site's number counts its element's sites in the structure's order.", "Spin–orbit coupling is left out, which can move the gradients at and beside Pt. In our tests it moved some heavy elements' by next to nothing, and Bi's in Bi₂Se₃ by over half."], "caution": "Some of these results are doubtful; see the notes after them.", "values": {"sites": {"Sr": {"Vzz_1e21_V_per_m2": 0.92, "asymmetry": 0.29, "isotope": "87Sr", "quadrupole_coupling_size_MHz": 6.76, "highest_NQR_line_MHz": 1.12}, "Pt1": {"Vzz_1e21_V_per_m2": null}, "Pt2": {"Vzz_1e21_V_per_m2": null}, "Pt3": {"Vzz_1e21_V_per_m2": null}, "Ge": {"Vzz_1e21_V_per_m2": -5.31, "asymmetry": 0.06, "Vzz_axis": "along c", "isotope": "73Ge", "quadrupole_coupling_size_MHz": 25.2, "highest_NQR_line_MHz": 4.19}, "P": {"Vzz_1e21_V_per_m2": -1.38, "asymmetry": 0.07}}}, "structure": {"origin_choice": 2, "cell": {"a": 5.626, "b": 8.629, "c": 8.13}, "sites": [["Sr", "4e", 0.25, 0.5124, 0.2202], ["Pt", "4e", 0.25, 0.5029, 0.6162], ["Pt", "4f", 0.0035, 0.25, 0.0256], ["Pt", "4f", 0.0032, 0.25, 0.5015], ["Ge", "2a", 0.25, 0.25, 0.7696], ["P", "2b", 0.25, 0.75, 0.7475]], "relaxed_in": "r²SCAN", "starting_structure": "a calculated one from the Alexandria database"}, "ground_state": {"method": "r²SCAN", "program": "dft", "energy_above_hull_meV_per_atom": 36, "magnetic_order": "none"}, "notes_on_the_results": {"notes": ["In 10²¹ V/m², Vzz comes out as −21.0 (asymmetry 0.42) at Pt1, −26.9 (asymmetry 0.81) at Pt2 and +14.8 (asymmetry 0.21) at Pt3. That isn't given as a value, since it's what is left of large parts that cancel, on which our codes have disagreed.", "By Löwdin's projections, Ge's p orbital along the axis of Vzz holds 1.04 electrons, and the two across it 0.96 each on average. These counts move charge from anions to cations, so they compare only between sites with like neighbours, and to about 0.03 electron. In our tests an imbalance of under 0.2 electron followed the gradient poorly.", "At Sr and P, a coarser mesh of k-points may change the gradient by up to a quarter, or by 0.04 × 10²¹ V/m² where it is small.", "Where the asymmetry is near 1, Vzz's sign and axis say little."]}, "run_times": {"this_property": ["r²SCAN single point with electric field gradients, 2 runs (20 atoms): 25 s (250 k-points) and 60 s (480 k-points) on 16 vCPUs (Intel Xeon).", "r²SCAN single point (20 atoms, 250 k-points): 43 s on 16 vCPUs (Intel Xeon).", "Together these used 34 vCPU-minutes."]}}